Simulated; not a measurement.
{"formula": "La5V2O12", "space_group": "C2", "property": "surface energy and band edges", "of": {"face": "(1 1 -1)", "terminations": ["LaO, with 2 O at 0.13 Å beneath it as cut", "La, with VO3 at 0.21 Å beneath it as cut"]}, "method": {"name": "r²SCAN+U (U = 1 eV on V) on a slab", "program": "dft"}, "notes": ["Those differ slightly, which adds to the error of any difference between the runs, and can by itself fail a check.", "The cut breaks 9.8 La–O (2.43 to 2.49 Å) and 3.3 V–O (1.73 to 2.21 Å) bonds per nm², for the two new faces together.", "The slab's two sides differ, so its energy and stress are their means, and any pair of numbers is in the order of the terminations.", "With a U, the d or f electrons at a face may have several states, and no other was sought.", "The slab is bare and stoichiometric. A learned potential (PET-OMat) chose its cut.", "The remaining notes are on the crystal's structure and ground state.", "r²SCAN+U can choose the wrong magnetic order, or give one to a crystal that really has none.", "A U can give moments to a compound with one d electron that really has none, as it does the metal SrVO₃, and VO₂, whose ions really pair.", "With a U, an order of the d orbitals can distort a crystal far more than it really does."], "caution": "Some of these results are doubtful; see the notes after them.", "structure": {"cell": {"a": 12.691, "b": 6.089, "c": 7.765, "beta": 107.44}, "sites": [["La", "2a", 0, 0, 0], ["La", "4c", 0.1879, 0.4975, 0.8554], ["La", "4c", 0.1917, 0.4996, 0.3353], ["V", "2b", 0, 0.2006, 0.5], ["V", "2b", 0, 0.7275, 0.5], ["O", "4c", 0.0015, 0.0182, 0.672], ["O", "4c", 0.0013, 0.5022, 0.3333], ["O", "4c", 0.1501, 0.2599, 0.5727], ["O", "4c", 0.1507, 0.7477, 0.5731], ["O", "4c", 0.1552, 0.7503, 0.0808], ["O", "4c", 0.1556, 0.2483, 0.0815]], "relaxed_in": "r²SCAN+U (U = 1 eV on V)", "starting_structure": "a calculated one from the Alexandria database", "slab": {"atoms": 95, "thickness_A": 23.5, "surface_cell": {"a": 7.04, "b": 8.96, "gamma": 75.1}}}, "values": {"mean_surface_energy_J_per_m2": null, "ionisation_energy_eV": null, "electron_affinity_eV": null}, "ground_state": {"method": "r²SCAN+U", "program": "dft", "energy_above_hull_meV_per_atom": 26, "magnetic_order": "ferromagnetic", "kind_of_order_is_decided_in_this_method": false}, "notes_on_the_results": {"notes": ["As cut, the slab has an electric field inside, from a polar cut or from charge that passes between its sides, and it wasn't relaxed. Another termination of this face needn't have one. Such a field tilts a slab's levels, and makes its energy depend on its thickness. So its figures are unreliable, and none is given as a value.", "The remaining notes are on the crystal's structure and ground state.", "The crystal's relaxation began in space group C2/m with 19 atoms in the primitive cell, and didn't keep that symmetry.", "The magnetic order is undecided, since the lowest states are too close to rank with confidence.", "The gap depends on the order: in r²SCAN+U and on the same k-points, another state, with opposed spins and no net moment, has a gap that is 0.05 eV wider."], "on_the_method": {"known_error": "None applies, since it gives no value."}}, "run_times": {"this_property": ["The learned potential PET-OMat, first guess at the structure, which DFT may not use (19 atoms): 8 s on 4 vCPUs (AMD EPYC).", "The learned potential PET-OMat, screening and relaxations of candidate slabs, 6 runs (at most 96 atoms): from 69 s (1 face) to 5.7 min (14 faces) on 16 vCPUs, summing to 16 min.", "r²SCAN+U single point, with its SCF unconverged (114 atoms, 6 k-points, spin-polarised, cell with vacuum): 19 min on 32 vCPUs (AMD EPYC).", "r²SCAN+U single point, 2 runs (spin-polarised, cell with vacuum): 59 min (57 atoms, 72 k-points) and 2.7 h (114 atoms, 6 k-points) on 32 vCPUs.", "r²SCAN+U single point (57 atoms, 12 k-points, spin-polarised, cell with vacuum): 9.2 min on 16 vCPUs (AMD EPYC).", "r²SCAN+U single point, 4 runs (19 atoms, spin-polarised): from 40 s to 57 s (both of those: 48 k-points) on 4 vCPUs (AMD EPYC), summing to 3.4 min.", "r²SCAN+U single point, 3 runs (spin-polarised, cell with vacuum): from 8.4 min (57 atoms, 56 k-points) to 53 min (114 atoms, 40 k-points) on 32 vCPUs, summing to 1.9 h.", "r²SCAN+U single point, 13 runs (spin-polarised): from 13 s (38 atoms, 4 k-points, cell with vacuum) to 9.7 min (95 atoms, 9 k-points, cell with vacuum) on 16 vCPUs (AMD EPYC), summing to 43 min.", "r²SCAN+U relaxation in a fixed cell, 3 runs (spin-polarised): from 37 s (19 atoms, 48 k-points, 7 steps) to 2.2 min (57 atoms, 9 k-points, cell with vacuum, 8 steps) on 16 vCPUs (AMD EPYC), summing to 4.4 min.", "r²SCAN+U single point with band energies (57 atoms, 12 k-points, bands at 20 k-points, spin-polarised, cell with vacuum): 3.8 min on 16 vCPUs (AMD EPYC).", "r²SCAN+U single point with band energies (19 atoms, 30 k-points, bands at 1 k-point, spin-polarised): 21 s on 4 vCPUs (AMD EPYC).", "HSE06 single point with band energies (19 atoms, 30 k-points, bands at 4 k-points, spin-polarised): 81 s on 16 vCPUs (AMD EPYC).", "HSE06 single point (38 atoms, 4 k-points, spin-polarised, cell with vacuum): 22 min on 16 vCPUs (AMD EPYC).", "Together these used 216 vCPU-hours.", "These runs were for 7 cuts of its faces together."]}}